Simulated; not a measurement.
{"formula": "Rb2LiBiF6", "space_group": "Fm-3m", "property": "effective masses", "method": {"name": "r²SCAN without spin–orbit coupling or phonons, as the bare bands' conductivity masses, averaged over each edge's carriers at 300 K", "program": "The DFT code and BoltzTraP2 26.3.1"}, "notes": ["The distance to the next band is the least at one k-point, among the states within 0.1 eV of the edge.", "Spin–orbit coupling on its heavy atoms can change the masses markedly.", "Coordinates of k are in the reciprocal axes of the conventional cell.", "The remaining notes are on the crystal's structure and ground state.", "Without spin–orbit coupling, the gap in r²SCAN of a compound of Pb, Bi or Po can be far wider than the real one, as it is in PbTe and Bi₂Te₃.", "With spin–orbit coupling a gap in r²SCAN is usually too narrow, so it needn't be nearer the real one than the gap without."], "caution": "Some of these results are doubtful; see the notes after them.", "values": {"electron_mass_mₑ": 2.2, "electron_density_of_states_mass_mₑ": 7.4, "effective_density_of_conduction_states_at_300_K_per_cm3": 5e+20, "conduction_bottom_at": "near k = (0.23, 0.23, 0.23)", "distance_to_the_next_conduction_band_eV": 0.0, "hole_mass_mₑ": 3.0, "hole_density_of_states_mass_mₑ": 8.9, "effective_density_of_valence_states_at_300_K_per_cm3": 6.7e+20, "valence_top_at": "X", "distance_to_the_next_valence_band_eV": 1.8}, "structure": {"cell": {"a": 8.665}, "sites": [["Rb", "8c", 0.25, 0.25, 0.25], ["Li", "4a", 0, 0, 0], ["Bi", "4b", 0.5, 0.5, 0.5], ["F", "24e", 0.2397, 0, 0]], "relaxed_in": "r²SCAN", "starting_structure": "a calculated one from the Materials Project"}, "ground_state": {"method": "r²SCAN", "program": "dft", "energy_above_hull_meV_per_atom": 39, "magnetic_order": "none"}, "notes_on_the_results": {"notes": ["With spin–orbit coupling the conduction bottom is at Γ, so the electrons' masses may differ from these."], "on_the_method": {"known_error": "We have no test on bands as narrow as its holes', whose masses depend strongly on the functional, and whose real carriers often hop as small polarons."}}, "run_times": {"this_property": ["r²SCAN single point with band energies, 3 runs (10 atoms, 4×4×4 k-mesh): from 5 s (bands at 20 k-points) to 8 s (bands at 124 k-points) on 4 vCPUs (Intel Xeon), summing to 19 s.", "r²SCAN single point with band energies, 3 runs (10 atoms, 4×4×4 k-mesh): from 5 s (bands at 196 k-points) to 18 s (bands at 320 k-points) on 16 vCPUs, summing to 28 s.", "BoltzTraP2, band interpolation and Boltzmann transport (10 atoms, 4 bands, 300 irreducible k-points): 6 s on 4 vCPUs (AMD EPYC).", "Together these used 9.1 vCPU-minutes."]}}